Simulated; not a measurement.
{"formula": "LiLaZr2N4", "space_group": "Cmcm", "property": "effective masses", "method": {"name": "r²SCAN without spin–orbit coupling or phonons, as the bare bands' conductivity masses, averaged over each edge's carriers at 300 K", "program": "The DFT code and BoltzTraP2 26.3.1"}, "notes": ["A carrier's mass is the harmonic mean over directions.", "The distance to the next band is the least at one k-point, among the states within 0.1 eV of the edge.", "Coordinates of k are in the reciprocal axes of the conventional cell."], "caution": "Some of these results are doubtful; see the notes after them.", "structure": {"cell": {"a": 3.321, "b": 10.902, "c": 11.127}, "sites": [["Li", "4c", 0, 0.1626, 0.25], ["La", "4c", 0, 0.8968, 0.25], ["Zr", "8f", 0, 0.3652, 0.5569], ["N", "4a", 0, 0, 0], ["N", "4c", 0, 0.5645, 0.25], ["N", "8f", 0, 0.2611, 0.1086]], "relaxed_in": "r²SCAN", "starting_structure": "a calculated one from the Alexandria database"}, "values": {"electron_mass_mₑ": 0.42, "electron_masses_by_direction_mₑ": {"along a": 0.26, "along b": 0.57, "along c": 0.66}, "electron_density_of_states_mass_mₑ": 0.45, "effective_density_of_conduction_states_at_300_K_per_cm3": 7.6e+18, "conduction_bottom_at": "zone-boundary point k = (0, 1, 0)", "distance_to_the_next_conduction_band_eV": 0.65, "hole_mass_mₑ": 1.1, "hole_masses_by_direction_mₑ": {"along c": 0.48, "along a": 2.3, "along b": 5.4}, "hole_density_of_states_mass_mₑ": 1.9, "effective_density_of_valence_states_at_300_K_per_cm3": 6.8e+19, "valence_top_at": "Γ", "distance_to_the_next_valence_band_eV": 0.03}, "ground_state": {"method": "r²SCAN", "program": "dft", "energy_above_hull_meV_per_atom": 0, "magnetic_order": "none"}, "notes_on_the_results": {"notes": ["The gap of these bands, 0.40 eV, is well under HSE06's with spin–orbit coupling, 0.89, so a light band's mass is probably too light.", "The remaining notes are on the crystal's structure and ground state.", "In r²SCAN, a gap as narrow as this crystal's is often half the real one, or less."], "on_the_method": {"known_error": "These bands' gap is far from HSE06's, which our tests don't cover, and a light band's mass can then be off by a factor of two or more."}}, "run_times": {"this_property": ["r²SCAN single point with band energies, 6 runs (16 atoms, 180 k-points): from 10 s (bands at 320 k-points) to 27 s (bands at 245 k-points) on 16 vCPUs, summing to 1.7 min.", "BoltzTraP2, band interpolation and Boltzmann transport (16 atoms, 6 bands, 703 irreducible k-points): 26 s on 4 vCPUs (Intel Xeon).", "Together these used 29 vCPU-minutes."]}}